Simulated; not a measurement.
{"formula": "Ba4SeS3", "space_group": "Cmmm", "property": "effective masses", "method": {"name": "r²SCAN+rVV10 without spin–orbit coupling or phonons, as the bare bands' conductivity masses, averaged over each edge's carriers at 300 K", "program": "The DFT code and BoltzTraP2 26.3.1", "known_error": "In our tests against HSE06 with spin–orbit coupling, r²SCAN's mean masses were 8% off for the electrons of 12 semiconductors and 13% off for the holes of nine, which were mostly too light."}, "notes": ["A carrier's mass is the harmonic mean over directions.", "The distance to the next band is the least at one k-point, among the states within 0.1 eV of the edge.", "The remaining notes are on the crystal's structure and ground state.", "The gap in r²SCAN+rVV10 is typically 20 to 30% too narrow, by our tests."], "values": {"electron_mass_mₑ": 0.44, "electron_density_of_states_mass_mₑ": 1.0, "effective_density_of_conduction_states_at_300_K_per_cm3": 2.7e+19, "conduction_bottom_at": "Γ", "distance_to_the_next_conduction_band_eV": 0.0, "hole_mass_mₑ": 0.92, "hole_masses_by_direction_mₑ": {"along a": 0.85, "along c": 0.91, "along b": 1.0}, "hole_density_of_states_mass_mₑ": 2.0, "effective_density_of_valence_states_at_300_K_per_cm3": 7.2e+19, "valence_top_at": "Γ", "distance_to_the_next_valence_band_eV": 0.0}, "structure": {"cell": {"a": 9.118, "b": 12.894, "c": 4.558}, "sites": [["Ba", "4g", 0.2446, 0, 0], ["Ba", "4j", 0, 0.2473, 0.5], ["Se", "2c", 0.5, 0, 0.5], ["S", "2d", 0, 0, 0.5], ["S", "4e", 0.25, 0.25, 0]], "relaxed_in": "r²SCAN+rVV10", "starting_structure": "a calculated one from the Alexandria database"}, "ground_state": {"method": "r²SCAN+rVV10", "program": "dft", "energy_above_hull_meV_per_atom": 5, "magnetic_order": "none"}, "run_times": {"this_property": ["r²SCAN+rVV10 single point with band energies (8 atoms, 32 k-points, bands at 48 k-points): 14 s on 4 vCPUs (AMD EPYC).", "r²SCAN+rVV10 single point with band energies, 5 runs (8 atoms, 32 k-points): from 9 s (bands at 270 k-points) to 15 s (bands at 320 k-points) on 16 vCPUs (AMD EPYC), summing to 61 s.", "BoltzTraP2, band interpolation and Boltzmann transport (8 atoms, 8 bands, 793 irreducible k-points): 32 s on 4 vCPUs (AMD EPYC).", "Together these used 19 vCPU-minutes."]}}